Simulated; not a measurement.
{"formula": "LiScPuCl6", "space_group": "P-31c", "property": "magnetic ground state among collinear orders", "method": {"name": "r²SCAN+U (U = 1 eV on Pu)", "program": "dft", "known_error": "Our tests don't give its error for the magnetic order of a compound of Np or Pu, and it can choose the wrong order, or give one to a crystal that really has none."}, "notes": ["The moments are spins alone, and a site's is that within a sphere whose radius is about 0.4 of its atom's shortest bond.", "The values with spin–orbit coupling rest on a further run, with no atom moved and the spins started along c. All the others leave it out. A small change in an actinide's spin doesn't show that the coupling matters little.", "The moments on plutonium are the spins alone, without the orbital moment, which opposes the spin and is usually as large or larger. The real moments on plutonium, and their order, may be quite different, or they may vanish. With five 5f electrons plutonium's real moment is about 1 μB at most, and with six it is zero, so a larger spin here doesn't mean a larger real moment.", "With spin–orbit coupling a gap in r²SCAN+U is usually too narrow, so it needn't be nearer the real one than the gap without."], "caution": "Some of these results are doubtful; see the notes after them.", "values": {"magnetic_order": "ferromagnetic", "kind_of_order_is_decided_in_this_method": true, "net_moment_μB_per_formula_unit": 6.0, "magnetisation_T": 0.31, "site_moments_μB": {"Sc": 0.14, "Pu": 5.4}, "with_spin_orbit": {"sizes_of_spin_moments_μB": {"Sc": 0.19, "Pu": 5.2}, "net_spin_moment_μB_per_formula_unit": 5.86}, "without_it_on_the_same_k_points": {"sizes_of_spin_moments_μB": {"Sc": 0.14, "Pu": 5.4}, "net_spin_moment_μB_per_formula_unit": 6.0}, "list_of_orders": [{"order": "parallel spins", "energy_meV_per_magnetic_atom": 0}, {"order": "spins opposed in none of the Pu–Pu pairs at 6.22 Å, half at 6.50 Å and none at 6.54 Å", "energy_meV_per_magnetic_atom": 3.0}, {"order": "spins opposed in half of the Pu–Pu pairs at 6.22 Å, none at 6.50 Å and none at 6.54 Å", "energy_meV_per_magnetic_atom": 4.6}, {"order": "spins opposed in none of the Pu–Pu pairs at 6.22 Å, all at 6.50 Å and none at 6.54 Å", "energy_meV_per_magnetic_atom": 5.9}, {"order": "spins opposed in all of the Pu–Pu pairs at 6.22 Å, half at 6.50 Å and all at 6.54 Å", "energy_meV_per_magnetic_atom": 7.1}]}, "structure": {"cell": {"a": 6.511, "c": 12.438}, "sites": [["Li", "2c", "1/3", "2/3", 0.25], ["Sc", "2d", "2/3", "1/3", 0.25], ["Pu", "2b", 0, 0, 0], ["Cl", "12i", 0.0061, 0.3605, 0.6351]], "relaxed_in": "r²SCAN+U (U = 1 eV on Pu)", "starting_structure": "a calculated one from the Alexandria database"}, "ground_state": {"method": "r²SCAN+U", "program": "dft", "energy_above_hull_meV_per_atom": 20}, "notes_on_the_results": {"notes": ["By their coarse meshes of k-points, the list's energies can be several meV off.", "This is the lowest state found from ten collinear starts. The list's distances and energies, per Pu, are from rougher runs with fewer k-points, on the structure relaxed from parallel spins. With the full k-points, and relaxed only where that promised a gain, the best other state of short period (spins opposed in none of the pairs at 6.22 Å, all at 6.50 Å and none at 6.54 Å) lies 5.5 meV per Pu higher. An order that turns over less often, as with two layers up and two down, or unevenly, as with one spin in four, lies closer to parallel spins, at +2.8 meV per Pu with the full k-points, but isn't counted as the best other state. At least one more order whose period is longer than the shortest in its direction lies closer too, and isn't counted either. The list leaves out further states, from +6.4 up.", "An order of the f orbitals strains the crystal by up to 0.6% and shifts atoms by up to 0.03 Å, which is averaged out in the structure that is given.", "The electrons with a U may settle in several states, and this is the lowest that a search found in this cell. The orbitals with a U have less symmetry than the starting structure, and the atoms were free to follow."]}}